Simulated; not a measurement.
{"formula": "NbW3Mo6", "space_group": "P2_1/m", "property": "relaxed structure and formation energy", "method": {"name": "r²SCAN", "program": "dft", "known_error": "On alloys and other crystals with few anions or none in our tests, it missed measured formation enthalpies by 0.05 eV per atom and volumes by 1.5% on average. Its competing phases and elements may have used any of our builds. Put on one zero, their energies agreed within 0.13 meV per atom in nine of ten, but about one magnetic run in fifty ended in another state."}, "notes": ["A learned potential took the relaxation's first steps, and DFT finished it. No distortion of lower symmetry was looked for, except any that an order of spins or orbitals brings, so the crystal may be unstable against one.", "The values with spin–orbit coupling rest on a further run, with no atom moved. All the others leave it out.", "The hull is built from a list of measured and predicted phases of these elements, in the same method. Most of those were relaxed by a learned potential and then loosely by DFT, which in a few left the potential's cell as it was.", "In our tests the cohesive energies of 22 transition metals missed by 0.4 eV per atom on average, and a compound carries its elements' errors in proportion.", "The states at the Fermi level are averaged over about 0.1 eV.", "A label such as W1 counts that element's sites, in the structure's order.", "The formation energy is relative to bcc Nb, bcc W and bcc Mo.", "Our list of phases has no other structure of this formula, so none was compared."], "values": {"formation_energy_eV_per_atom": -0.042, "energy_above_hull_meV_per_atom": 6, "cohesive_energy_eV_per_atom": 6.45, "band_gap_eV": 0.0, "states_at_fermi_level_per_eV_per_atom": 0.51, "unenhanced_sommerfeld_coefficient_mJ_per_K2_per_mol_of_atoms": 1.19, "density_g_per_cm3": 12.73, "volume_Å3_per_atom": 15.92, "magnetic_order": "none", "formation_energy_with_spin_orbit_eV_per_atom": -0.036, "band_gap_with_spin_orbit_eV": 0.0, "states_at_fermi_level_with_spin_orbit_per_eV_per_atom": 0.5, "dimensions_of_bonding": 3, "is_polar": false, "nearest_neighbours_Å": {"Mo–Mo": 2.7, "W–Mo": 2.7, "Nb–Mo": 2.76}, "neighbours": {"Nb": "10 Mo (6 at 2.76, 2 at 2.79 and 2 at 3.18 Å), 2 W at 3.18 Å and 2 Nb at 3.19 Å", "W1": "11 Mo (8 at 2.70 to 2.75 and 3 at 3.16 to 3.17 Å) and 3 W at 3.16 Å", "W2": "9 Mo (8 at 2.71 to 2.77 and 1 at 3.17 Å), 4 W at 3.17 Å and 1 Nb at 3.18 Å", "W3": "8 Mo at 2.72 to 2.77 Å, 5 W (3 at 3.16 and 2 at 3.17 Å) and 1 Nb at 3.18 Å", "Mo1 and Mo4": "4 W at 2.70 to 2.75 Å, 3 Nb at 2.76 to 2.79 Å and 7 Mo (1 at 2.77 and 6 at 3.15 to 3.23 Å)", "Mo2": "5 W at 2.72 to 2.77 Å, 8 Mo (2 at 2.75 and 6 at 3.15 to 3.18 Å) and 1 Nb at 2.76 Å", "Mo3": "7 Mo (1 at 2.73, 4 at 3.15 and 2 at 3.16 Å) and 7 W at 2.73 to 2.76 Å", "Mo5": "8 Mo at 2.70 to 2.77 Å, 4 W (2 at 3.16 and 2 at 3.17 Å) and 2 Nb at 3.18 Å", "Mo6": "9 Mo (3 at 2.70 to 2.75 and 6 at 3.14 to 3.18 Å), 4 W (2 at 2.74, 1 at 2.75 and 1 at 2.77 Å) and 1 Nb at 2.76 Å"}, "lowest_mixture_of_other_formulas": [{"formula": "NbW5Mo6", "space_group": "Immm", "share_of_atoms": 0.643, "formation_energy_eV_per_atom": -0.044, "structure_is_from": "Alexandria"}, {"formula": "NbMo15", "space_group": "Pm-3m", "share_of_atoms": 0.229, "formation_energy_eV_per_atom": -0.026, "structure_is_by_analogy": true}, {"formula": "NbWMo2", "space_group": "Fm-3m", "share_of_atoms": 0.129, "formation_energy_eV_per_atom": -0.107, "structure_is_from": "OQMD"}], "energy_above_that_mixture_meV_per_atom": 6}, "structure": {"cell": {"a": 7.766, "b": 4.48, "c": 9.511, "beta": 105.79}, "sites": [["Nb", "2e", 0.0502, 0.25, 0.3988], ["W", "2e", 0.2509, 0.25, 0.9987], ["W", "2e", 0.4505, 0.25, 0.6], ["W", "2e", 0.6487, 0.25, 0.2], ["Mo", "2e", 0.1531, 0.25, 0.7037], ["Mo", "2e", 0.3506, 0.25, 0.2973], ["Mo", "2e", 0.551, 0.25, 0.9011], ["Mo", "2e", 0.7454, 0.25, 0.5001], ["Mo", "2e", 0.8497, 0.25, 0.8028], ["Mo", "2e", 0.9496, 0.25, 0.0976]], "relaxed_in": "r²SCAN", "before_relaxation": {"source": "a calculated one from the Alexandria database", "space_group": "P2_1/m", "cell": {"a": 7.793, "b": 4.498, "c": 9.571, "beta": 105.97}, "sites": [["Nb", "2e", 0.0503, 0.25, 0.3988], ["W", "2e", 0.2506, 0.25, 0.9988], ["W", "2e", 0.4506, 0.25, 0.6001], ["W", "2e", 0.6487, 0.25, 0.1999], ["Mo", "2e", 0.153, 0.25, 0.7035], ["Mo", "2e", 0.3505, 0.25, 0.2973], ["Mo", "2e", 0.551, 0.25, 0.9011], ["Mo", "2e", 0.7454, 0.25, 0.5], ["Mo", "2e", 0.8498, 0.25, 0.8026], ["Mo", "2e", 0.9497, 0.25, 0.0978]]}}, "notes_on_the_results": {"notes": ["The relaxed crystal is itself among the listed phases, one from Alexandria.", "No lower state came from starting with parallel spins."]}, "run_times": {"relaxation_and_ground_state": ["The learned potential PET-MAD, first guess at the structure, which DFT may not use (20 atoms): 14 s on 4 vCPUs (AMD EPYC).", "r²SCAN single point (20 atoms, 32 k-points, spin-polarised): 39 s on 4 vCPUs (Intel Xeon).", "r²SCAN single point, 4 runs (20 atoms): from 9 s (100 k-points, light settings) to 16 s (100 k-points, spin-polarised, light settings) on 16 vCPUs, summing to 50 s.", "r²SCAN relaxation, 2 runs (20 atoms, 5 steps): 14 s (120 k-points) and 49 s (280 k-points) on 16 vCPUs.", "r²SCAN single point with band energies (20 atoms, 144 k-points, bands at 213 k-points): 55 s on 16 vCPUs (Intel Xeon).", "r²SCAN single point with density of states (20 atoms, 72 k-points, 576-point k-mesh for the density of states): 16 s on 16 vCPUs (AMD EPYC).", "r²SCAN+SOC single point with density of states (20 atoms, 72 k-points, 576-point k-mesh for the density of states): 1.7 min on 16 vCPUs (AMD EPYC).", "Together these used 80 vCPU-minutes."]}}